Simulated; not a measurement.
{"film": "amorphous In–Ga oxide (In:Ga = 1:2)", "defect": "a proton", "series": "Protons in whole cells of amorphous In–Ga–Zn oxides, from film to film", "method": "Plane-wave PAW DFT in our DFT code, at the one k-point (¼, ¼, ¼) and at the film's own fixed lattice. r²SCAN found the structures, with the middle of a smooth cutoff at 330 eV in the searches and then at 540 eV. HSE06, DD-PBE0 and HISS are single points at those structures, at 510 eV. DD-PBE0 has 1/ε∞ = 0.284 of exact exchange, by the film's calculated ε∞, and HISS is a double range-separated hybrid. An even number of electrons was relaxed without spin, and then tested for a lower magnetic state in r²SCAN, but not in the hybrids. \"HSE06, relaxed\" has each structure converged again in HSE06. The search alone was at the k-point (½, ½, ½). A site is named by the metals about its O in the perfect film. The proton was relaxed from three starts on every O, and from more on the lower ones, with no anneal of the film. The hydride was relaxed in holes throughout the cell, and again about the lowest. A minimum or a hop wasn't kept if its atoms that move over 0.5 Å are 20 or more, and form a chain across the cell, and so join their own images. A glass can relax for good when it's disturbed. So at low or limiting minima the defect was undone and the film relaxed, and any gain of over 0.05 eV was added back there, and at each minimum that is nearer to that film than to the first. That test can miss a gain, so a low site may still owe some of its depth to one. It can also find a gain that a form hadn't taken, which puts that form too high. At −1, H was also searched throughout the cell as a hydroxyl beside two electrons that metals trap, mostly by drawing two metals together as the O between them made way. That search was at (¼, ¼, ¼), and passed over any form whose undoing left the glass itself lower. Each such form has its own correction for images. It had no hops, so how fast it arises is unknown. The table's energies are r²SCAN single points at 540 eV on the search's structures. An O's lowest minimum may also be one that the search for hops came upon, and the low sites were searched hardest. The cell's lowest were relaxed again at 540 eV. A linear fit of ours, of the hybrids' energies to interatomic distances, then picked any further minima of charge +1 that a hybrid might put under the lowest, and up to three of those were converged too. One was passed over if it lay in another relaxed film, or if its own or a neighbour's undoing showed a gain in r²SCAN, or by that fit one of over half its depth in a hybrid. No value is the fit's. A formation energy has the Fermi level at the same method's conduction edge, with the atoms at rest, counts O from ½O₂ and H from ½H₂, and has Kumagai and Oba's correction for a charge's images, as the mean over the cell's converged structures at that charge. The level is the Fermi level at which the lowest forms that were found at the two charges tie, wherever they lie in the cell. It's counted from that edge, so one in the gap is negative. Lengths, charges and harmonic wavenumbers are r²SCAN's. In, Ga and Zn count as bonded to O within 2.65, 2.35 and 2.5 Å, and to H within 2.45, 2.2 and 2.25. A bond to O is broken or made if it passes that by 0.15 Å on both sides.", "film's_making": "The film is modelled by 8 cubic, periodic and stoichiometric cells of 180 atoms, with no surface and no hydrogen of their own. A learned potential cooled each from a melt, at 10 K/ps from 1,900 to 700 K, at no pressure. r²SCAN relaxed the cells to zero pressure, though a cube keeps a shear stress of about 1 GPa, and aged them: it put a vacancy (neutral, and +2) or a proton at each O, or a hydride beside each metal atom, relaxed, undid that and relaxed again, and kept any form that was over 0.04 eV lower with no O–O or metal–metal bond. A wider search can still find lower ones. A sputtered or ALD film isn't made so, and its structure may differ.", "known_errors": "In six cells of different compositions, r²SCAN's search for the proton went on with more starts at every O and about 70% more hops, which lowered the lowest site in one, by 0.06 eV. An anneal by a learned potential, of 32 ps at up to 900 K, then led to a deeper site in two, by 0.12 and 0.18 eV (9 and 15% of the long-range barrier), or in all six, by up to 0.5, if changes that span the cell count. None of those cells was of lowered density. Some of a site's depth in a hybrid may be a gain of the film's that r²SCAN lacks. The remaining tests were of defects at single sites in such films. Forms in five compositions were relaxed again in cells eight times as large, in r²SCAN at the lower cutoff and with no new search. Some bare vacancies then gave their electrons to the band, and fell by 0.4 to 1.5 eV (30% of r²SCAN's gap or more), so the small cell can hold forms that a film wouldn't. They were all three neutral ones whose filled level lay within 0.3 eV of the conduction edge, three of 13 from there to 0.7, and seven of nine at +1 within 0.6, but none of 13 deeper forms. With electrons kept at the defect, 39 levels moved by 0.05 eV (root mean square; 4% of that gap), and 81 formation energies by 0.06, but 20 others, in which more than five atoms move over 0.5 Å, by 0.18 (15%). At the same structures, 16 r²SCAN levels differed in VASP by 0.04 eV, and 40 formation energies by 0.07 (root mean squares; 3 and 5% of the gap). From each method's conduction edge, 29 levels lay on average 0.57 eV higher in r²SCAN than in the RPA with G₀W₀'s edge, and 0.40 higher in HSE06 (19 and 14% of G₀W₀'s gap). DD-PBE0's and HISS's differed from the RPA's by 2 and 5% of it (root mean squares), though their gaps are 17% wider. Those tests were made before the hydroxyl was searched at −1. With about twice the starts its energy stayed within 0.05 eV at 17 of 24 sites, fell at six, by up to 0.3 eV (about 25% of r²SCAN's gap), and rose at one, by 0.4. A site then also starts from the whole cell's other minima, which lowered about one in eight, by a median of 0.3 eV and up to 1.2. Others may be missed by as much. In cells eight times as large, 20 forms with two electrons trapped beside one H were relaxed again too. Five of the nine whose filled level lay over r²SCAN's conduction edge or within 0.3 eV of it gave them to the band, but none of 11 deeper ones. With their electrons kept, their levels moved by 0.05 eV (root mean square; 3% of r²SCAN's gap). With the hydroxyl, 13 r²SCAN levels differed in VASP by 0.02 eV (2% of the gap), and 11 lay on average 0.57 eV over the RPA's, HSE06's 0.36 over, DD-PBE0's 0.04 under and HISS's 0.06 over (19, 12, 1 and 2% of G₀W₀'s gap). The correction for images puts its whole charge at the H, which by a model of two point charges lowers its level by about 0.02 eV.", "lab_check": "We found no measured thermodynamic level or formation energy of this defect in an amorphous film, so those and their trends with composition are unchecked. r²SCAN and HSE06 make H a shallow donor in crystalline ZnO, In₂O₃ and β-Ga₂O₃, as H or muonium is observed to be, while DD-PBE0 and HISS put its (+1/−1) level 0.3 eV under β-Ga₂O₃'s conduction edge. In dense amorphous InGaZnO₄ each method makes the lowest H⁺ stabler than the lowest H⁻ up to the conduction edge, in all eight cells, and in HSE06 no neutral atom was stable at any of 58 sites, as measured carriers and muons imply. A hydroxyl beside two trapped electrons, which was searched after that check, is stabler than the cell's lowest H⁺ at the edge in one of them in DD-PBE0 and HISS, and in none in r²SCAN or HSE06. With no bar set, H⁻'s filled level there (at the 50 or so sites where it stood out from the valence band) was on average 27% shallower in HSE06 than a measured state that grows with H but may be OH's, and 3 to 6% deeper in HISS and DD-PBE0. Five of hydrogen's harmonic wavenumbers in crystalline ZnO and In₂O₃ were 5.3% from measured ones in r²SCAN (root mean square, with the stretches' anharmonicity taken out), which just misses our bar of 5%. HSE06's gap of amorphous InGaZnO₄ is 21% under measured ones, and DD-PBE0's and HISS's are 8 to 9% over.", "cell": {"name": "cell 5", "atoms": "In24 Ga48 O108", "side_Å": 13.04, "film's_density_g/cm³": 5.82, "defects_per_cm³": "5e+20"}, "table_in_r²SCAN": {"columns": "the O and its metals; and at its lowest minimum, H's distances to that O and to the next in Å, the furthest move of an atom of the film in Å, and the energy. Energies are in eV, over the table's lowest.", "rows": ["72 InGa2 0.979 2.09 0.2 1.69", "73 In2Ga 1.038 1.48 0.9 0.74", "74 InGa2 0.978 1.87 0.3 0.71", "75 InGa2 0.980 2.17 0.2 1.09", "76 Ga3 1.032 1.43 0.5 0.62", "77 InGa2 1.024 1.54 1.0 0.88", "78 In2Ga 1.005 1.67 0.4 0.84", "79 InGa2 1.009 1.56 0.5 0.93", "81 Ga3 1.005 1.55 0.6 0.88", "82 In3 0.971 2.25 0.4 0.96", "83 In2Ga 0.979 2.01 0.5 0.30", "84 InGa2 1.006 1.64 0.5 0.94", "85 In3Ga 1.073 1.39 0.8 1.21", "86 InGa2 0.981 1.66 1.2 0.39", "87 In2Ga2 0.973 2.21 0.6 1.40", "88 InGa2 1.023 1.54 0.6 0.40", "89 In3 0.972 2.50 0.5 0.67", "90 In2Ga2 0.980 2.17 0.5 1.31", "91 InGa3 1.047 1.45 0.7 1.33", "92 In2Ga 0.975 2.12 0.5 0.24", "93 Ga3 0.970 2.48 0.5 1.26", "94 In3Ga 0.977 1.89 0.6 0.79", "95 Ga4 0.988 1.99 0.5 1.46", "96 In2Ga 0.983 1.95 0.2 1.23", "97 InGa2 0.973 2.05 0.6 0.59", "98 InGa2 0.985 1.86 1.4 0.70", "99 In2Ga 1.006 1.58 0.5 0.29", "100 Ga3 0.988 2.01 0.6 0.91", "101 InGa2 0.966 2.40 0.6 0.25", "102 InGa2 0.977 2.20 0.6 1.21", "103 InGa2 1.043 1.48 0.3 0.44", "104 Ga4 1.018 1.54 1.1 0.80", "105 In2Ga2 0.982 1.77 0.6 0.75", "106 Ga3 0.995 1.68 0.3 0.65", "107 Ga3 1.009 1.64 0.3 0.75", "108 In2Ga 0.982 2.09 0.4 1.01", "109 InGa2 1.049 1.44 0.4 0.77", "110 InGa2 0.968 2.11 0.4 0.80", "111 InGa2 0.989 1.79 1.1 1.08", "112 InGa2 0.984 2.12 0.5 1.10", "113 In3Ga 0.976 2.14 0.5 1.25", "114 Ga3 0.996 1.65 0.7 0.45", "115 InGa2 0.974 2.34 0.6 1.06", "116 InGa2 0.974 2.10 0.5 0.67", "117 Ga3 0.989 1.91 0.4 1.29", "118 Ga2 0.989 1.79 0.4 0.08", "119 Ga3 0.987 1.88 0.7 0.23", "120 InGa2 1.017 1.69 0.4 1.18", "121 In2Ga 0.992 1.61 1.7 0.76", "122 In2Ga2 0.994 1.76 0.3 1.01", "123 InGa2 0.987 1.85 0.3 1.26", "124 Ga3 0.970 2.31 0.5 0.37", "125 In2Ga2 0.999 1.60 0.6 0.58", "126 In2Ga 0.994 1.81 0.2 1.10", "127 InGa2 0.984 1.87 0.5 0.97", "128 Ga3 0.976 1.98 0.6 0.29", "129 InGa2 0.980 2.01 0.3 1.21", "131 InGa2 0.990 1.62 0.5 0.38", "132 InGa2 0.997 1.77 0.6 0.70", "133 Ga3 0.975 2.41 0.5 1.17", "134 InGa2 0.981 2.10 0.2 0.79", "135 InGa3 0.996 1.63 0.6 0.83", "136 In2Ga 1.007 1.53 0.6 0.00", "137 In3Ga 0.984 1.84 0.6 0.19", "138 InGa2 0.986 1.70 1.2 0.26", "139 InGa3 0.996 1.75 0.7 0.81", "140 In2Ga 0.970 2.29 0.4 0.59", "141 In2Ga2 1.002 1.56 0.5 1.24", "142 Ga3 0.978 1.94 1.1 0.76", "143 Ga3 0.987 1.90 1.1 0.53", "144 Ga4 0.983 1.92 0.5 1.03", "145 Ga3 0.990 1.88 0.5 0.67", "146 InGa2 1.029 1.48 0.3 0.72", "147 In3Ga 1.000 1.66 0.7 1.03", "148 In3Ga 0.979 2.01 0.6 0.89", "149 InGa2 0.988 1.90 0.7 0.84", "150 Ga3 0.983 1.85 0.4 1.15", "151 In2Ga 0.986 2.01 0.5 0.84", "152 InGa2 0.982 2.19 0.5 1.82", "153 In2Ga2 0.977 1.98 0.8 1.24", "154 In4 0.991 1.81 0.5 0.64", "155 Ga3 0.981 1.94 0.2 0.90", "156 In2Ga 0.975 2.21 0.9 0.64", "157 In2Ga 1.029 1.52 0.6 0.42", "158 In2Ga 1.034 1.51 0.9 0.78", "159 Ga3 1.005 1.58 0.5 2.20", "160 In2Ga2 1.037 1.41 0.6 1.45", "161 InGa2 0.989 1.91 0.6 1.11", "162 Ga3 0.988 1.80 0.8 0.63", "163 In2Ga2 1.005 1.71 0.8 1.16", "164 In2Ga2 0.983 2.00 0.9 0.67", "165 In2Ga 0.981 2.00 0.3 1.06", "166 Ga3 0.975 2.30 1.0 0.93", "167 InGa2 0.992 1.74 0.5 0.69", "168 InGa2 0.965 2.12 0.3 1.26", "169 InGa2 0.974 2.24 0.8 0.48", "170 InGa2 1.002 1.64 0.3 0.59", "171 Ga3 0.972 2.66 0.3 0.84", "172 Ga3 0.995 1.75 0.7 1.33", "173 In2Ga2 0.999 1.60 0.4 1.04", "174 InGa2 0.981 1.99 0.5 1.27", "175 InGa2 0.989 1.72 0.3 0.85", "176 In2Ga 0.995 1.64 0.4 0.64", "177 InGa2 1.006 1.58 1.1 0.48", "178 Ga3 1.001 1.64 0.6 0.57", "179 Ga3 1.029 1.45 0.7 0.82"], "mean_eV": 0.85, "standard_deviation_eV": 0.37, "mean_by_metals_eV": {"In2Ga": "0.68 at 17 sites", "Ga3": "0.84 at 24 sites", "InGa2": "0.86 at 38 sites", "In3Ga": "0.90 at 6 sites", "InGa3": "0.99 at 3 sites", "In2Ga2": "1.08 at 11 sites", "Ga4": "1.10 at 3 sites"}}, "O_on_which_no_minimum_was_kept": {"In3Ga": 1, "InGa2": 1}, "cell's_gap_eV": {"r²SCAN": 1.83, "HSE06": 2.89, "DD-PBE0": 3.92, "HISS": 3.87, "HSE06, relaxed": 2.94}, "lowest_at_charge_+1": [{"site": "O 136 (In2Ga)", "its_metals_in_the_perfect_film_(and_how_many_O_each_has)": "Ga at 1.95 Å (5 O), In at 2.14 Å (5 O), In at 2.23 Å (6 O)", "hydrogen_is": "a hydroxyl", "hydrogen": [{"nearest_O_Å": 1.007, "next_O_Å": 1.53, "between_those_O_Å": 2.53, "nearest_O's_metals": "Ga at 2.08 Å (5 O), In at 2.23 Å (5 O), In at 2.35 Å (6 O)", "Bader_charge_e": 0.6}], "H's_wavenumbers_cm⁻¹": [2836, 1314, 1035], "film's_change": {"furthest_move": "In by 0.61 Å", "move_over_0.5_Å": "1 In and 1 O"}, "atoms_within_3.5_Å_xyz": "H 0.00 0.00 0.00; O 0.33 -0.76 0.57; O -0.60 1.23 -0.68; Ga -1.38 -0.12 -1.84; In 1.80 0.63 1.52; O -0.29 -1.71 -1.96; In -1.80 -1.34 1.39; Ga 0.41 -2.64 -0.32; O -2.56 -1.07 -0.60; In -1.28 2.37 1.04; O 2.56 1.31 -0.25; O 0.26 1.68 2.38; In 1.11 2.00 -1.86; O 0.09 0.59 -3.16; O -2.57 0.76 1.84; O -0.75 -3.17 1.05", "formation_energy_eV": {"r²SCAN": -0.97, "HSE06": -0.76, "DD-PBE0": -0.34, "HISS": -0.43, "HSE06, relaxed": -0.73}}, {"site": "O 118 (Ga2)", "its_metals_in_the_perfect_film_(and_how_many_O_each_has)": "Ga at 1.80 Å (4 O), Ga at 1.99 Å (5 O)", "hydrogen_is": "a hydroxyl", "hydrogen": [{"nearest_O_Å": 0.989, "next_O_Å": 1.79, "between_those_O_Å": 2.68, "nearest_O's_metals": "Ga at 1.85 Å (4 O), Ga at 2.08 Å (5 O)", "Bader_charge_e": 0.63}], "H's_wavenumbers_cm⁻¹": [3278, 1118, 924], "film's_change": {"furthest_move": "In by 0.42 Å"}, "atoms_within_3.5_Å_xyz": "H 0.00 0.00 0.00; O -0.37 0.86 -0.32; O 0.82 -1.54 -0.42; O 1.16 0.67 1.70; Ga -1.96 0.50 -1.19; Ga 1.54 -0.53 -1.85; Ga -0.01 2.14 1.27; O -2.24 -1.32 -1.09; O 2.86 0.75 -0.67; O -1.15 -0.67 2.77; Ga 0.67 -0.54 3.04; In -0.53 -2.66 -1.68; Ga 1.80 2.32 -1.34; O 1.36 1.09 -2.73; Ga 2.94 1.12 1.27; O 0.37 -1.41 -3.07; O 1.46 3.04 0.43", "formation_energy_eV": {"r²SCAN": -0.88, "HSE06": -0.68, "DD-PBE0": -0.26, "HISS": -0.34, "HSE06, relaxed": -0.65}}], "lowest_H⁻_at_charge_−1,_from_167_starts": [{"hydrogen_is": "H on metal", "hydrogen": [{"nearest_O_Å": 2.406, "its_metals": "Ga at 1.69 Å (4 O), In at 1.91 Å (5 O)", "Bader_charge_e": -0.47}], "H's_wavenumbers_cm⁻¹": [1668, 936, 642], "film's_change": {"furthest_move": "O by 1.13 Å", "move_over_0.5_Å": "5 O", "bonds_broken": "1 In–O and 2 Ga–O", "bonds_made": "2 Ga–O"}, "atoms_within_3.5_Å_xyz": "H 0.00 0.00 0.00; Ga 1.04 0.31 -1.29; In -1.35 0.65 1.19; O 1.67 -1.45 -0.95; O -1.16 2.29 -0.14; O -0.31 0.68 -2.56; O 1.85 1.93 -0.55; O 1.84 -0.89 1.90; O -2.81 -0.62 0.26; O 0.49 1.53 2.42; O -0.91 -2.84 0.54; O -0.97 -0.71 2.82; Ga 0.49 -3.03 -0.71; Ga 0.44 3.17 -0.23; In 0.29 -2.35 2.21; O -0.80 -2.64 -2.10", "formation_energy_eV": {"r²SCAN": 0.66, "HSE06": 0.58, "DD-PBE0": 0.14, "HISS": 0.19, "HSE06, relaxed": 0.54}}, {"hydrogen_is": "H on metal", "hydrogen": [{"nearest_O_Å": 2.489, "its_metals": "Ga at 1.72 Å (4 O), In at 1.90 Å (5 O)", "Bader_charge_e": -0.46}], "H's_wavenumbers_cm⁻¹": [1542, 921, 686], "film's_change": {"furthest_move": "O by 2.25 Å", "move_over_0.5_Å": "3 O and 3 In", "bonds_broken": "3 In–O and 2 Ga–O", "bonds_made": "5 In–O and 2 Ga–O"}, "atoms_within_3.5_Å_xyz": "H 0.00 0.00 0.00; Ga 1.47 -0.50 -0.75; In -0.75 0.06 1.74; O 1.01 -2.27 -0.11; O 1.64 1.36 -1.39; O -2.24 1.44 0.77; O 1.14 -0.65 2.51; O -0.67 -1.88 -2.10; O -0.20 2.02 2.29; O 3.06 -0.35 0.28; O 1.89 -1.01 -2.48; Ga -0.52 -3.21 -0.77; O -2.04 -1.54 2.17; Ga -1.16 3.01 0.94; Ga 1.92 2.77 -0.24; O 0.14 3.43 -0.31; In -2.00 -0.50 -2.80", "formation_energy_eV": {"r²SCAN": 0.76, "HSE06": 0.67, "DD-PBE0": 0.21, "HISS": 0.3, "HSE06, relaxed": 0.64}}], "level_(+1/−1)_with_H⁻_alone_at_−1,_from_the_conduction_edge_eV": {"r²SCAN": 0.81, "HSE06": 0.67, "DD-PBE0": 0.24, "HISS": 0.31, "HSE06, relaxed": 0.63}, "methods_agree_on_its_sign": true, "lowest_hydroxyls_beside_two_trapped_electrons_at_charge_−1,_from_370_starts": [{"hydrogen_is": "a hydroxyl", "hydrogen": [{"nearest_O_Å": 1.012, "next_O_Å": 1.59, "between_those_O_Å": 2.59, "nearest_O's_metals": "Ga at 1.99 Å (3 O), In at 2.18 Å (5 O)", "Bader_charge_e": 0.63}], "trapped_electrons": {"of_the_highest_filled_level": "Ga with 3 O has 22% (and gains 0.63 e), Ga with 3 O has 18% (and gains 0.53 e)", "closest_of_those_metals": "Ga–Ga at 2.44 Å, against 2.98 in the perfect film"}, "H's_wavenumbers_cm⁻¹": [2808, 1240, 1031], "film's_change": {"furthest_move": "O by 1.92 Å", "move_over_0.5_Å": "4 O and 1 In", "bonds_broken": "1 In–O and 2 Ga–O", "bonds_made": "4 In–O and 2 Ga–O"}, "atoms_within_3.5_Å_xyz": "H 0.00 0.00 0.00; O -0.11 -0.23 0.98; O -0.19 0.35 -1.54; Ga -1.32 1.15 1.73; Ga 0.99 1.80 -1.63; O 0.37 -2.37 -1.25; In 1.66 -1.23 1.76; O 2.41 1.16 -0.57; In -2.34 0.19 -1.60; O -2.55 1.22 0.26; In -1.02 -2.65 0.25; Ga 0.37 -1.14 -2.73; O 0.16 3.18 -0.72; O -2.67 -1.73 -0.77; Ga 3.15 -0.51 -1.07", "formation_energy_eV": {"r²SCAN": 0.25, "HSE06": 0.11, "DD-PBE0": -0.31, "HISS": -0.13, "HSE06, relaxed": 0.08}, "notes": ["The film doesn't go back once this form is undone, but in r²SCAN stays 0.68 eV over where it began, which could hide a gain of its own."]}, {"hydrogen_is": "a hydroxyl", "hydrogen": [{"nearest_O_Å": 1.049, "next_O_Å": 1.37, "between_those_O_Å": 2.41, "nearest_O's_metals": "Ga at 1.83 Å (4 O), Ga at 1.87 Å (4 O)", "Bader_charge_e": 0.65}], "trapped_electrons": {"of_the_highest_filled_level": "Ga with 3 O has 28% (and gains 0.88 e), In with 4 O has 11% (and gains 0.31 e)", "closest_of_those_metals": "Ga–In at 2.91 Å, against 3.39 in the perfect film"}, "H's_wavenumbers_cm⁻¹": [2120, 1406, 1082], "film's_change": {"furthest_move": "O by 2.14 Å", "move_over_0.5_Å": "2 O and 2 In", "bonds_broken": "1 In–O and 1 Ga–O", "bonds_made": "2 In–O and 1 Ga–O"}, "atoms_within_3.5_Å_xyz": "H 0.00 0.00 0.00; O -1.04 -0.09 -0.09; O 1.32 0.28 0.25; Ga -1.55 -1.77 -0.62; Ga -2.00 0.82 1.24; In 0.91 2.37 0.22; Ga 1.72 -0.85 1.77; O -0.02 -1.03 2.42; O -1.00 2.36 1.24; O -0.03 0.70 -2.82; In 3.03 -0.26 -0.89; O -0.33 -3.00 -1.10; O 2.60 -1.95 0.35; O -2.28 -2.29 0.98", "formation_energy_eV": {"r²SCAN": 0.54, "HSE06": 0.31, "DD-PBE0": -0.12, "HISS": 0.05, "HSE06, relaxed": 0.28}, "notes": ["The film doesn't go back once this form is undone, but in r²SCAN stays 1.33 eV over where it began, which could hide a gain of its own."]}, {"hydrogen_is": "a hydroxyl", "hydrogen": [{"nearest_O_Å": 0.967, "next_O_Å": 2.33, "between_those_O_Å": 2.72, "nearest_O's_metals": "Ga at 1.90 Å (5 O), In at 2.19 Å (6 O)", "Bader_charge_e": 0.57}], "trapped_electrons": {"of_the_highest_filled_level": "In with 4 O has 19% (and gains 0.57 e), In with 4 O has 18% (and gains 0.51 e)", "closest_of_those_metals": "In–In at 2.92 Å, against 3.57 in the perfect film"}, "H's_wavenumbers_cm⁻¹": [3729, 918, 688], "film's_change": {"furthest_move": "O by 1.24 Å", "move_over_0.5_Å": "2 O and 2 In", "bonds_broken": "5 In–O and 1 Ga–O", "bonds_made": "4 In–O and 1 Ga–O"}, "atoms_within_3.5_Å_xyz": "H 0.00 0.00 0.00; O 0.21 -0.89 0.32; O -1.75 0.65 1.40; Ga 2.00 -1.30 -0.18; O 2.21 0.58 -0.79; In -0.36 -0.73 2.43; O 0.61 2.60 0.28; O -1.59 1.22 -1.82; Ga -0.69 2.24 1.57; In -1.27 -1.57 -2.12; O -2.77 -0.94 -0.73; Ga -2.91 0.95 -0.27; O 0.32 1.21 2.85; Ga 2.42 1.98 0.37; In -0.11 2.66 -1.71; O 0.07 -0.30 -3.43; O 2.26 -1.80 -1.92; O 1.45 -3.14 0.40", "formation_energy_eV": {"r²SCAN": 0.6, "HSE06": 0.4, "DD-PBE0": -0.01, "HISS": 0.23, "HSE06, relaxed": 0.36}}], "that_level_with_the_lower_of_H⁻_and_a_hydroxyl_beside_two_trapped_electrons_eV": {"r²SCAN": 0.61, "HSE06": 0.43, "DD-PBE0": 0.01, "HISS": 0.15, "HSE06, relaxed": 0.4}, "methods_agree_on_that_one's_sign": true, "notes": ["The defect was undone at 65 minima of charge +1, and the film gained under 0.05 eV at each."], "run_times": ["rough r²SCAN relaxations of a search, in our DFT code, 181 runs (180 to 181 atoms): 89 to 3,481 s each on 4 vCPUs (AMD EPYC, Intel Xeon).", "r²SCAN single points at the search's sites, with the search for lower states, in our DFT code, 5 runs (181 atoms): 41 to 112 s each on one H100.", "r²SCAN relaxation and single point, in our DFT code, 13 runs (180 to 181 atoms): 213 to 658 s each on 8 vCPUs (AMD EPYC, Intel Xeon).", "single points in HSE06, DD-PBE0, HISS, with the search for lower states, in our DFT code, 19 runs (180 to 181 atoms): 39 to 62 s each on one H100.", "HSE06 relaxation and single point, in our DFT code, 9 runs (180 to 181 atoms): 24 to 33 s each on one H100.", "single points in r²SCAN, HSE06, DD-PBE0, HISS, with the search for lower states, in our DFT code (180 atoms): 138 s on one H100.", "single points in HSE06, with the search for lower states, in our DFT code (180 atoms): 41 s on one H100.", "the whole cell's rough r²SCAN force constants, by finite differences, in our DFT code, 20 runs (181 atoms): 137 to 220 s each on one H100.", "single points in HSE06, DD-PBE0, HISS, with the search for lower states, in our DFT code, 7 runs (181 atoms): 755 to 1,674 s each on 16 vCPUs (AMD EPYC).", "HSE06 relaxation and single point, in our DFT code, 2 runs (181 atoms): 437 to 2,276 s each on 16 vCPUs (AMD EPYC, Intel Xeon).", "r²SCAN saddle search and single point, in our DFT code, 15 runs (181 atoms): 227 to 868 s each on 8 vCPUs (AMD EPYC, Intel Xeon).", "HSE06 saddle search and single point, in our DFT code, 5 runs (181 atoms): 748 to 1,634 s each on 16 vCPUs (AMD EPYC, Intel Xeon).", "HSE06 saddle search and single point, in our DFT code, 10 runs (181 atoms): 35 to 49 s each on one H100.", "the molecule H₂ in each method, in our DFT code (2 atoms): 43 s on one H200.", "r²SCAN force constants by finite differences, in our DFT code, 10 runs (181 atoms): 392 to 3,580 s each on 8 vCPUs (AMD EPYC, Intel Xeon)."]}